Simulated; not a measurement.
{"formula": "AcBiSnO6", "space_group": "P-31c", "property": "effective masses", "method": {"name": "r²SCAN without spin–orbit coupling or phonons, as the bare bands' conductivity masses, averaged over each edge's carriers at 300 K", "program": "The DFT code and BoltzTraP2 26.3.1", "known_error": "In our tests against HSE06 with spin–orbit coupling, r²SCAN's mean masses were 8% off for the electrons of 12 semiconductors and 13% off for the holes of nine, which were mostly too light."}, "notes": ["A carrier's mass is the harmonic mean over directions.", "The distance to the next band is the least at one k-point, among the states within 0.1 eV of the edge.", "Spin–orbit coupling on its heavy atoms can change the masses markedly.", "Coordinates of k are in the reciprocal axes of the conventional cell.", "The remaining notes are on the crystal's structure and ground state.", "The gap of an oxide of Zn, Cd, In or tetravalent Sn in r²SCAN is often half the real one."], "structure": {"cell": {"a": 5.493, "c": 10.813}, "sites": [["Bi", "2c", "1/3", "2/3", 0.25], ["Ac", "2b", 0, 0, 0], ["Sn", "2d", "2/3", "1/3", 0.25], ["O", "12i", 0.0044, 0.3721, 0.6429]], "relaxed_in": "r²SCAN", "starting_structure": "a calculated one from the Alexandria database"}, "values": {"electron_mass_mₑ": 0.5, "electron_masses_by_direction_mₑ": {"in the ab plane": 0.46, "along c": 0.59}, "electron_density_of_states_mass_mₑ": 0.48, "effective_density_of_conduction_states_at_300_K_per_cm3": 8.4e+18, "conduction_bottom_at": "Γ", "distance_to_the_next_conduction_band_eV": 0.58, "hole_mass_mₑ": 2.7, "hole_masses_by_direction_mₑ": {"in the ab plane": 2.5, "along c": 3.1}, "hole_density_of_states_mass_mₑ": 9.3, "effective_density_of_valence_states_at_300_K_per_cm3": 7.1e+20, "valence_top_at": "near k = (0.14, 0.14, 0.25)", "distance_to_the_next_valence_band_eV": 0.0}, "ground_state": {"method": "r²SCAN", "program": "dft", "energy_above_hull_meV_per_atom": 0, "magnetic_order": "none"}, "run_times": {"this_property": ["r²SCAN single point with band energies, 2 runs (18 atoms, 48 k-points): 20 s (bands at 1 k-point) and 45 s (bands at 35 k-points) on 4 vCPUs (Intel Xeon).", "r²SCAN single point with band energies, 5 runs (18 atoms, 48 k-points): from 16 s (bands at 75 k-points) to 49 s (bands at 320 k-points) on 16 vCPUs, summing to 2.9 min.", "BoltzTraP2, band interpolation and Boltzmann transport (18 atoms, 11 bands, 541 irreducible k-points): 24 s on 4 vCPUs (AMD EPYC).", "Together these used 52 vCPU-minutes."]}}